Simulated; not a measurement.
{"film": "amorphous In–Ga–Zn oxide (In:Ga:Zn = 1:1:2)", "defect": "an oxygen vacancy", "method": "Plane-wave PAW DFT in VASP 6.6.1, with the potentials In_d, Ga_d_GW, Zn, O and H, at 450 eV, in a periodic amorphous cell of about 72 metal atoms, made self-consistent at the one k-point (¼, ¼, ¼). Each run begins with a rough one in PBEsol, which in a charged cell gives a BRMIX warning, as it starts from neutral atoms. Every run is a single point at a structure that r²SCAN relaxed in our DFT code, in a cell that a learned potential had quenched. A defect's structure is a minimum from a search about one site. It needn't be the lowest there, nor its charge the stable one. The cell has one defect for about 100 O, and a uniform background cancels any charge. Its O are matched to the perfect film's by the least movement, which also names any vacant site, and a distance from the defect is from the nearest of that site and its H. The O K edge is the absorption of X-rays by one O's 1s electron, in the dipole approximation, as the mean of three polarisations. The cell is made self-consistent, without spin, with a whole 1s electron or half of one taken from that O and from the cell, in the meta-GGA r²SCAN or LAK. With that density held, the empty levels are found at four special k-points. A line's energy is its level, plus the cost in total energy of the whole hole in the same functional, plus one constant for each method, which puts crystalline ZnO's highest peak at 537.6 eV, the median of seven published spectra, which span 1.1 eV. Lines are Gaussians, 1 eV wide at half height, and there are no vibrations or excitations of a second electron. Everything is for 528 to 548 eV. The edge is where the cross-section first reaches 0.25 Mb, the mean energy is weighted by it, and a peak is a maximum that stands out by 3% of the highest. An initial-state shift is the depth of r²SCAN's 1s level with no hole, less the mean in the perfect cell. For that, the levels of the half of the atoms that lie furthest from the defect are aligned with the perfect cell's. The O is the hydroxyl's, or at a vacancy the one within 4 Å whose level the vacancy changes most, up or down. It's compared with the O at the same site of the perfect film. A film's spectrum would be the mean over all its O. The initial-state shifts aren't corrected for the charged defect's periodic images or background. In, Ga and Zn count as bonded to O within 2.65, 2.35 and 2.5 Å, and to H within 2.45, 2.2 and 2.25, and H to O within 1.3.", "film's_making": "The film is modelled by 8 cubic, periodic and stoichiometric cells of 162 atoms, with no surface and no hydrogen of their own. A learned potential cooled each from a melt, at 30 K/ps from 1,900 to 700 K, at no pressure. Most compositions were cooled more slowly, but those like this one then tend to crystallise. r²SCAN relaxed the cells to zero pressure, though a cube keeps a shear stress of about 1 GPa, and aged them: it put a vacancy (neutral, and +2) or a proton at each O, or a hydride beside each metal atom, relaxed, undid that and relaxed again, and kept any form that was over 0.04 eV lower with no O–O or metal–metal bond. A wider search can still find lower ones. A sputtered or ALD film isn't made so, and its structure may differ.", "known_errors": "At three sites in r²SCAN with a whole hole, a 3×3×3 mesh in place of the four k-points changed the cross-section by 1% on average, and moved the edge and peaks by at most 0.1 eV, though a faint peak can come or go. No larger cell was tried, and no second code has repeated a spectrum.", "lab_check": "Six measured peaks of crystalline β-Ga₂O₃, In₂O₃ and Mg(OH)₂ were compared with our nearest ones. On the scale that we had fixed beforehand, from the highest peaks of ZnO and MgO, r²SCAN's with a whole hole were 1.0 eV off on average, or 30% of the peaks' spacing, which misses our bar of 15%. That matched different peaks of MgO, so after seeing the spectra we set the scale here on ZnO alone. On it the miss is 0.5 eV (15%) with a whole hole in either functional, which is no fresh test. Half a hole does as well on the oxides, but gives no separate first peak in the hydroxide. The heights weren't checked, and we found no measured spectrum of a film like these or of a defect.", "series": "O K edges: oxygen vacancies in amorphous In–Ga–Zn oxide (In:Ga:Zn = 1:1:2)", "cell": {"name": "cell 3, site 122", "atoms_with_no_defect": "In18 Ga18 Zn36 O90", "side_Å": 12.61, "film's_density_g/cm³": 5.67}, "charge": "+2", "metals_about_the_vacant_site_in_the_perfect_film": "InGaZn2", "atoms_within_4_Å_of_the_defect_or_described_below,_by_their_numbers_in_this_cell,_xyz_in_Å": "the vacant site: 0.00 0.00 0.00; Zn 51: -0.56 1.36 0.94; O 138: -1.85 -0.08 1.17; O 154: -0.38 1.95 -1.06; In 15: -1.55 -1.72 0.01; Ga 31: -0.63 0.56 -2.34; O 72: 1.19 1.37 1.75; O 149: -0.87 -1.59 -1.91; O 140: 2.86 -0.14 -0.48; O 112: 1.00 -0.03 -2.93; Zn 62: 2.64 1.66 0.34; O 94: -2.54 0.54 -1.79; Zn 55: 2.53 -2.01 -0.81; O 81: -0.77 -3.04 1.37; Zn 46: 2.58 0.87 -2.30; O 88: -1.87 2.76 1.27; Zn 54: 0.91 0.36 3.44; In 2: -2.47 2.65 -0.93; O 73: 2.19 -2.94 1.17; Ga 18: 0.77 -2.95 2.40; Zn 60: 0.88 3.59 -1.31; O 90: -1.07 0.54 3.78; Ga 30: -2.78 -0.04 2.83", "about_this_form": ["The film doesn't go back once this defect is undone, so its changes include a lasting rearrangement."], "O": "atom 154", "is": "the most changed O within 4 Å", "neighbours_(and_how_many_O_each_metal_has)": "Ga at 1.91 Å (5 O), Zn at 2.08 Å (4 O), Zn at 2.09 Å (4 O), In at 2.21 Å (6 O)", "from_the_defect_Å": 2.25, "in_the_perfect_film": "Ga at 1.91 Å (5 O), Zn at 1.92 Å (4 O), In at 2.09 Å (6 O), Zn at 2.43 Å (5 O)", "moved_from_there_Å": 0.74, "initial-state_shift_in_r²SCAN_eV": 0.35, "of_which_the_change_from_the_perfect_film_eV": 0.92, "absorption_in_the_perfect_film": {"cross-section_in_Mb_at_every_0.5_eV_from_528_eV": {"r²SCAN, whole hole": "0.00 0.00 0.00 0.00 0.01 0.03 0.07 0.14 0.25 0.46 0.71 0.83 0.80 0.68 0.61 0.66 0.70 0.66 0.64 0.67 0.76 0.90 0.97 0.96 0.92 0.84 0.72 0.62 0.51 0.43 0.36 0.30 0.30 0.33 0.34 0.31 0.27 0.27 0.28 0.27 0.27", "r²SCAN, half a hole": "0.00 0.00 0.00 0.01 0.03 0.07 0.11 0.17 0.30 0.49 0.69 0.81 0.77 0.67 0.66 0.72 0.70 0.67 0.67 0.71 0.84 0.96 1.05 1.09 1.12 1.15 1.07 0.90 0.75 0.60 0.45 0.39 0.40 0.43 0.41 0.36 0.34 0.34 0.33 0.32 0.30", "LAK, whole hole": "0.00 0.00 0.00 0.00 0.01 0.03 0.08 0.14 0.25 0.47 0.70 0.81 0.78 0.67 0.60 0.65 0.68 0.63 0.62 0.65 0.74 0.87 0.93 0.90 0.87 0.80 0.69 0.61 0.52 0.43 0.36 0.30 0.30 0.33 0.34 0.30 0.26 0.26 0.27 0.26 0.26"}, "peaks_in_eV_(and_Mb)": {"r²SCAN, whole hole": "533.6 (0.83), 535.9 (0.71), 539.1 (0.97), 544.9 (0.34)", "r²SCAN, half a hole": "533.6 (0.82), 535.6 (0.73), 540.4 (1.15), 544.6 (0.43)", "LAK, whole hole": "533.6 (0.81), 535.9 (0.68), 539.0 (0.93), 544.8 (0.34)"}, "edge_eV": {"r²SCAN, whole hole": 532.01, "r²SCAN, half a hole": 531.84, "LAK, whole hole": 531.99}, "mean_energy_eV": {"r²SCAN, whole hole": 538.69, "r²SCAN, half a hole": 539.0, "LAK, whole hole": 538.67}}, "absorption_with_the_defect": {"cross-section_in_Mb_at_every_0.5_eV_from_528_eV": {"r²SCAN, whole hole": "0.00 0.00 0.00 0.00 0.00 0.01 0.03 0.10 0.23 0.44 0.75 0.98 0.90 0.75 0.72 0.87 1.12 1.19 1.04 0.82 0.75 0.70 0.63 0.57 0.45 0.37 0.34 0.36 0.36 0.36 0.38 0.37 0.33 0.33 0.37 0.40 0.41 0.38 0.38 0.42 0.43", "r²SCAN, half a hole": "0.00 0.00 0.00 0.00 0.01 0.03 0.08 0.16 0.26 0.46 0.74 0.88 0.82 0.73 0.76 0.96 1.18 1.31 1.25 1.11 0.97 0.89 0.90 0.79 0.61 0.51 0.50 0.47 0.45 0.47 0.46 0.41 0.40 0.43 0.45 0.45 0.43 0.42 0.46 0.50 0.45", "LAK, whole hole": "0.00 0.00 0.00 0.00 0.00 0.01 0.04 0.11 0.25 0.45 0.75 0.94 0.86 0.74 0.73 0.88 1.11 1.14 0.97 0.76 0.72 0.69 0.62 0.54 0.43 0.36 0.33 0.35 0.35 0.35 0.37 0.37 0.34 0.33 0.36 0.39 0.39 0.36 0.36 0.41 0.42"}, "peaks_in_eV_(and_Mb)": {"r²SCAN, whole hole": "533.6 (0.98), 536.4 (1.19), 543.0 (0.38)", "r²SCAN, half a hole": "533.5 (0.88), 536.6 (1.31), 547.5 (0.50)", "LAK, whole hole": "533.5 (0.94), 536.3 (1.16), 543.2 (0.37), 545.7 (0.40)"}, "edge_eV": {"r²SCAN, whole hole": 532.05, "r²SCAN, half a hole": 531.96, "LAK, whole hole": 532.0}, "mean_energy_eV": {"r²SCAN, whole hole": 538.53, "r²SCAN, half a hole": 538.75, "LAK, whole hole": 538.5}}, "change_from_the_perfect_film_eV": {"edge": {"r²SCAN, whole hole": 0.04, "r²SCAN, half a hole": 0.12, "LAK, whole hole": 0.01}, "mean energy": {"r²SCAN, whole hole": -0.15, "r²SCAN, half a hole": -0.25, "LAK, whole hole": -0.17}}, "run_times": ["r²SCAN ground state, with core levels and field gradients, in VASP, 2 runs (161 to 162 atoms): 491 to 840 s each on 16 vCPUs (AMD EPYC, Intel Xeon).", "r²SCAN single point with a core hole, and its absorption at that density, in VASP, 2 runs (161 to 162 atoms): 2,326 to 2,373 s each on 16 vCPUs (AMD EPYC).", "r²SCAN single point with half a core hole, and its absorption at that density, in VASP, 2 runs (161 to 162 atoms): 2,086 to 3,158 s each on 16 vCPUs (AMD EPYC, Intel Xeon).", "LAK single point with a core hole, and its absorption at that density, in VASP, 2 runs (161 to 162 atoms): 1,545 to 2,464 s each on 16 vCPUs (AMD EPYC, Intel Xeon).", "LAK ground state, with core levels and field gradients, in VASP, 2 runs (161 to 162 atoms): 808 to 1,077 s each on 16 vCPUs (AMD EPYC)."]}